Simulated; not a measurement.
{"material": "amorphous Ga₀.₈Zr₀.₂O₀.₉₇N₀.₄₂ on 4H-SiC", "family": "amorphous insulators on GaN and silicon carbide", "design": {"channel": "4H-SiC", "host": "Ga", "guest": "Zr", "share": 0.2, "nitrogen": 0.3}, "what": "one cell of amorphous Ga₀.₈Zr₀.₂O₀.₉₇N₀.₄₂", "formula": "Ga41Zr10N21O50", "method": "Quenched from the melt with the learned potential PET-MAD, which also gave the vibrations, and relaxed with its cell in r²SCAN (our DFT code). The gap with vibrations is from one snapshot, so its difference from the gap at rest is noisy. A gap is at Γ. It passes over one filled level for every 20 anions, and up to as many empty ones that are spread over fewer than ten atoms. The optical permittivity is from r²SCAN in VASP.", "check_against_measurements": {"summary": "Barriers for holes were compared with 18 photoemission values from three groups, mostly of simple oxides on GaN. A change of insulator within one group's values was 0.63 eV off, against 1.03 eV for predicting no change, but among the metal oxides alone it was hardly better than predicting no change. Barriers for electrons failed the same check (1.6 eV off, no better than no change), and oxynitrides, the interface's own dipole and the other properties are unchecked.", "properties": {"barrier for holes": {"bar": "missed, with an error in a change of 0.63 eV, where 0.5 was allowed and predicting no change gives 1.03", "least_change_taken_as_resolved": "0.65 eV"}}, "failed": {"barrier for electrons": "an error in a change of 1.63 eV, against a bar of 0.50 and 1.60 for predicting no change"}}, "known_limit": "Against 12 measured cases on GaN and SiC, ten of this method's conduction edges were within about 0.8 eV, as often high as low. MgO's was about 3 eV too low, and that of an oxide of Al and Ti 1.5 eV too high. So a change in the barrier for electrons between insulators was no better than predicting none.", "caveats": ["By our own rule, a cell is partly crystallised if its cations' strongest Bragg peak is over half a perfect crystal's. Glassy ones have 0.15 to 0.4 of it, and some lie between.", "The hybrid's gaps of these glasses can miss those of real films by about 2 eV either way. Silica's is 9.9 eV against a measured 8.9 (Afanas'ev and Stesmans, 2000), and MgO's barriers on GaN are 2.3 eV for holes and 0.1 for electrons, against a measured 1.2 and 2.8 (Supardan and colleagues, 2019)."], "quench_ps": 14.1, "partly_crystallised": false, "density_g_cm3": 4.91, "optical_permittivity_zz": 4.056, "gap_ev": {"r2scan": 2.251, "hse06": 3.163, "dielectric_dependent_pbe0": 3.864, "dielectric_dependent_pbe0_with_vibrations": 3.659}, "cations": {"Ga": {"anions_around": 4.122, "median_bond_angstrom": 1.896}, "Zr": {"anions_around": 5.6, "median_bond_angstrom": 2.105}}, "largest_force_left_ev_angstrom": 0.031, "structure_from_learned_potential": {"lattice_angstrom": [[11.824, 0.0, 0.0], [0.0, 11.824, 0.0], [0.0, 0.0, 11.824]], "sites_fractional": [["O", 0.2336, 0.7128, 0.2604], ["Zr", 0.9492, 0.8062, 0.5393], ["O", 0.5945, 0.7448, 0.5028], ["Ga", 0.1641, 0.2983, 0.9488], ["Zr", 0.5801, 0.7897, 0.2008], ["Ga", 0.8173, 0.0493, 0.6662], ["Ga", 0.3936, 0.2513, 0.1322], ["O", 0.7153, 0.8451, 0.3033], ["N", 0.1681, 0.9692, 0.291], ["O", 0.7894, 0.2877, 0.8569], ["Ga", 0.4828, 0.5243, 0.2884], ["Ga", 0.8678, 0.2062, 0.399], ["Zr", 0.2273, 0.7463, 0.6166], ["Ga", 0.987, 0.933, 0.0794], ["O", 0.6631, 0.6825, 0.7196], ["O", 0.7956, 0.1709, 0.0633], ["Ga", 0.6815, 0.2738, 0.7457], ["O", 0.5732, 0.1264, 0.0357], ["Ga", 0.7018, 0.6523, 0.4242], ["O", 0.0149, 0.3348, 0.1516], ["O", 0.3593, 0.7877, 0.4883], ["Ga", 0.7536, 0.8113, 0.0208], ["Ga", 0.8669, 0.7627, 0.2644], ["Zr", 0.4069, 0.9481, 0.5404], ["Ga", 0.6983, 0.0545, 0.1038], ["Ga", 0.6378, 0.3072, 0.3115], ["Ga", 0.9507, 0.1953, 0.0964], ["Zr", 0.6529, 0.2749, 0.9904], ["O", 0.4514, 0.9812, 0.8631], ["O", 0.1085, 0.8311, 0.0839], ["O", 0.1651, 0.026, 0.799], ["O", 0.7043, 0.5226, 0.5133], ["Ga", 0.7284, 0.9869, 0.3601], ["O", 0.6206, 0.0241, 0.4674], ["O", 0.5382, 0.9022, 0.6555], ["N", 0.9818, 0.369, 0.6848], ["O", 0.4969, 0.3361, 0.051], ["Ga", 0.0217, 0.9826, 0.3532], ["O", 0.9422, 0.8466, 0.3699], ["N", 0.3997, 0.5451, 0.1563], ["N", 0.4233, 0.5078, 0.8771], ["O", 0.3897, 0.0491, 0.3985], ["Ga", 0.8625, 0.6229, 0.91], ["Ga", 0.6464, 0.1545, 0.5429], ["Ga", 0.1259, 0.0137, 0.6334], ["Ga", 0.3393, 0.5999, 0.7851], ["N", 0.4337, 0.8681, 0.1783], ["Ga", 0.9542, 0.8273, 0.8302], ["O", 0.1033, 0.6995, 0.4943], ["O", 0.1764, 0.5423, 0.7698], ["N", 0.6426, 0.9127, 0.0625], ["O", 0.5554, 0.2739, 0.8445], ["O", 0.6455, 0.0721, 0.254], ["O", 0.8355, 0.5277, 0.7937], ["Ga", 0.9616, 0.2319, 0.621], ["O", 0.1703, 0.4975, 0.2851], ["Ga", 0.6668, 0.8055, 0.6305], ["Ga", 0.4596, 0.6653, 0.5092], ["Ga", 0.5356, 0.0349, 0.7435], ["O", 0.9835, 0.0601, 0.1653], ["N", 0.136, 0.5842, 0.0513], ["O", 0.7873, 0.6296, 0.2939], ["N", 0.2152, 0.3719, 0.568], ["O", 0.4971, 0.2544, 0.2696], ["O", 0.7882, 0.2842, 0.2991], ["Ga", 0.3375, 0.4679, 0.5518], ["O", 0.9654, 0.9565, 0.9193], ["O", 0.809, 0.1822, 0.5497], ["N", 0.3754, 0.0959, 0.1675], ["N", 0.4581, 0.5069, 0.4505], ["O", 0.8203, 0.7092, 0.5192], ["O", 0.0013, 0.6661, 0.2518], ["Ga", 0.4915, 0.0974, 0.2876], ["O", 0.294, 0.9297, 0.0077], ["N", 0.8883, 0.5728, 0.06], ["N", 0.3535, 0.6139, 0.6266], ["Ga", 0.1521, 0.6368, 0.8969], ["Ga", 0.1686, 0.3481, 0.2155], ["O", 0.8004, 0.9, 0.627], ["O", 0.6032, 0.2837, 0.4698], ["Ga", 0.9074, 0.3854, 0.8197], ["O", 0.0373, 0.9636, 0.5144], ["O", 0.5624, 0.661, 0.3103], ["N", 0.6692, 0.1167, 0.7025], ["O", 0.426, 0.1013, 0.6491], ["Zr", 0.3073, 0.2338, 0.6708], ["Ga", 0.5795, 0.4259, 0.5349], ["Ga", 0.4003, 0.4577, 0.0249], ["O", 0.809, 0.7717, 0.8782], ["Ga", 0.0105, 0.4695, 0.0613], ["Ga", 0.1177, 0.6424, 0.3465], ["Ga", 0.5012, 0.4123, 0.7831], ["Ga", 0.1349, 0.4003, 0.7119], ["N", 0.2127, 0.2418, 0.3203], ["N", 0.2655, 0.9142, 0.6406], ["N", 0.6357, 0.4175, 0.6899], ["Ga", 0.0124, 0.696, 0.0948], ["Ga", 0.029, 0.0855, 0.8509], ["O", 0.4242, 0.3631, 0.6495], ["N", 0.9657, 0.0938, 0.7048], ["Ga", 0.726, 0.552, 0.6749], ["N", 0.2191, 0.2864, 0.8025], ["N", 0.259, 0.7405, 0.8206], ["O", 0.1915, 0.1463, 0.5727], ["Zr", 0.2889, 0.9125, 0.8378], ["O", 0.6241, 0.4536, 0.2638], ["Ga", 0.2489, 0.5807, 0.1677], ["Zr", 0.7312, 0.5435, 0.1518], ["O", 0.0082, 0.6973, 0.8988], ["O", 0.8713, 0.0535, 0.3641], ["O", 0.6632, 0.6829, 0.0803], ["Ga", 0.1591, 0.2668, 0.4626], ["O", 0.7178, 0.4119, 0.0507], ["O", 0.0281, 0.4001, 0.9231], ["Ga", 0.2608, 0.0962, 0.2918], ["Zr", 0.4595, 0.9844, 0.0475], ["Zr", 0.2501, 0.8657, 0.1806], ["O", 0.0499, 0.1814, 0.9698], ["O", 0.0028, 0.241, 0.467], ["O", 0.0302, 0.8165, 0.6955], ["N", 0.8851, 0.8139, 0.112], ["N", 0.2603, 0.3402, 0.0761]]}, "structure_after_r2scan": {"lattice_angstrom": [[11.565, -0.047, 0.01], [-0.047, 11.994, 0.177], [0.01, 0.177, 11.865]], "sites_fractional": [["O", 0.2319, 0.7102, 0.2593], ["Zr", 0.9587, 0.8116, 0.541], ["O", 0.6146, 0.7336, 0.5025], ["Ga", 0.1638, 0.2986, 0.9469], ["Zr", 0.5756, 0.7874, 0.2102], ["Ga", 0.8212, 0.0432, 0.6592], ["Ga", 0.3896, 0.252, 0.1298], ["O", 0.7084, 0.8557, 0.3037], ["N", 0.1655, 0.9676, 0.2856], ["O", 0.7891, 0.2857, 0.8638], ["Ga", 0.4745, 0.5244, 0.2892], ["Ga", 0.8668, 0.2093, 0.3982], ["Zr", 0.2401, 0.7516, 0.6106], ["Ga", 0.9843, 0.9298, 0.0766], ["O", 0.6721, 0.6728, 0.7214], ["O", 0.7938, 0.1766, 0.0694], ["Ga", 0.6827, 0.2649, 0.7504], ["O", 0.572, 0.1286, 0.0386], ["Ga", 0.7299, 0.6418, 0.4441], ["O", 0.0111, 0.3324, 0.15], ["O", 0.3737, 0.7981, 0.4899], ["Ga", 0.7464, 0.8123, 0.0205], ["Ga", 0.8581, 0.7704, 0.2665], ["Zr", 0.4161, 0.9553, 0.5376], ["Ga", 0.699, 0.0551, 0.1064], ["Ga", 0.6325, 0.3155, 0.3165], ["Ga", 0.9522, 0.1928, 0.0947], ["Zr", 0.6524, 0.2773, 0.9939], ["O", 0.4523, 0.9798, 0.862], ["O", 0.1052, 0.8272, 0.0842], ["O", 0.1719, 0.0263, 0.8017], ["O", 0.7172, 0.5094, 0.5201], ["Ga", 0.7249, 0.992, 0.3635], ["O", 0.615, 0.0254, 0.4713], ["O", 0.5434, 0.8978, 0.659], ["N", 0.9802, 0.3637, 0.6877], ["O", 0.4937, 0.3366, 0.0472], ["Ga", 0.018, 0.9851, 0.3478], ["O", 0.9347, 0.8513, 0.3713], ["N", 0.3973, 0.5415, 0.1523], ["N", 0.4255, 0.5063, 0.8743], ["O", 0.3876, 0.0527, 0.3957], ["Ga", 0.8608, 0.6252, 0.9083], ["Ga", 0.6382, 0.1526, 0.5488], ["Ga", 0.127, 0.0133, 0.6337], ["Ga", 0.3431, 0.5969, 0.7761], ["N", 0.4335, 0.8737, 0.1797], ["Ga", 0.9543, 0.8305, 0.8293], ["O", 0.1125, 0.7067, 0.4932], ["O", 0.1798, 0.5352, 0.7722], ["N", 0.6408, 0.9177, 0.061], ["O", 0.5529, 0.266, 0.8473], ["O", 0.6452, 0.0764, 0.2546], ["O", 0.8394, 0.5235, 0.8009], ["Ga", 0.9605, 0.2318, 0.6197], ["O", 0.164, 0.4971, 0.2843], ["Ga", 0.6664, 0.7987, 0.6357], ["Ga", 0.4677, 0.6669, 0.484], ["Ga", 0.5416, 0.029, 0.7443], ["O", 0.9783, 0.0541, 0.1603], ["N", 0.1322, 0.5872, 0.0505], ["O", 0.7608, 0.6452, 0.293], ["N", 0.2166, 0.3702, 0.5663], ["O", 0.495, 0.2581, 0.2666], ["O", 0.7851, 0.2919, 0.3017], ["Ga", 0.3387, 0.4705, 0.5521], ["O", 0.9645, 0.9559, 0.9176], ["O", 0.8076, 0.176, 0.5467], ["N", 0.3721, 0.0984, 0.1645], ["N", 0.4634, 0.4998, 0.4512], ["O", 0.8508, 0.6902, 0.5288], ["O", 0.9907, 0.6666, 0.26], ["Ga", 0.4899, 0.1025, 0.2833], ["O", 0.2945, 0.9234, 0.0059], ["N", 0.8877, 0.5741, 0.06], ["N", 0.3586, 0.6161, 0.6164], ["Ga", 0.1526, 0.6341, 0.8919], ["Ga", 0.1656, 0.3494, 0.2153], ["O", 0.8022, 0.8951, 0.6205], ["O", 0.5995, 0.2826, 0.4737], ["Ga", 0.9087, 0.3827, 0.8229], ["O", 0.0428, 0.9681, 0.508], ["O", 0.5045, 0.6769, 0.3203], ["N", 0.6766, 0.1115, 0.7066], ["O", 0.4422, 0.1065, 0.6422], ["Zr", 0.3114, 0.2319, 0.6727], ["Ga", 0.5808, 0.4207, 0.541], ["Ga", 0.3952, 0.4572, 0.0225], ["O", 0.8054, 0.7729, 0.8803], ["Ga", 0.0097, 0.4689, 0.0595], ["Ga", 0.1146, 0.6422, 0.349], ["Ga", 0.5016, 0.4057, 0.788], ["Ga", 0.1371, 0.3982, 0.7095], ["N", 0.2085, 0.2392, 0.3177], ["N", 0.2727, 0.9193, 0.6403], ["N", 0.6397, 0.4095, 0.6945], ["Ga", 0.0074, 0.6938, 0.1012], ["Ga", 0.0328, 0.0851, 0.8489], ["O", 0.4248, 0.3646, 0.6531], ["N", 0.9714, 0.091, 0.7007], ["Ga", 0.732, 0.5419, 0.6808], ["N", 0.2219, 0.283, 0.8028], ["N", 0.2628, 0.7363, 0.8122], ["O", 0.1944, 0.1486, 0.5745], ["Zr", 0.2903, 0.9072, 0.8371], ["O", 0.6226, 0.4627, 0.2677], ["Ga", 0.2459, 0.5821, 0.1672], ["Zr", 0.7269, 0.5458, 0.1472], ["O", 0.0072, 0.6954, 0.8849], ["O", 0.8704, 0.0602, 0.3613], ["O", 0.6528, 0.6854, 0.0844], ["Ga", 0.1624, 0.2667, 0.462], ["O", 0.7089, 0.4205, 0.0478], ["O", 0.0298, 0.3997, 0.9253], ["Ga", 0.2566, 0.0955, 0.2882], ["Zr", 0.4603, 0.9868, 0.0465], ["Zr", 0.2484, 0.8648, 0.1808], ["O", 0.0495, 0.1797, 0.9668], ["O", 0.0016, 0.25, 0.467], ["O", 0.0354, 0.8345, 0.696], ["N", 0.88, 0.8114, 0.1123], ["N", 0.2568, 0.3421, 0.0743]]}, "run_times": ["r²SCAN and HSE06 on the channel's crystal in our DFT code (8 atoms): 8 s on 16 vCPUs (Intel Xeon).", "melt, quench and vibrations of the glass with PET-MAD, 6 runs (122 atoms): 2,583 to 2,715 s each on 4 vCPUs (AMD EPYC).", "r²SCAN relaxation of the glass in our DFT code, 6 runs (122 atoms): 161 to 732 s each on 16 vCPUs (AMD EPYC, Intel Xeon).", "levels of the glass in our DFT code, once with HSE06 and twice with dielectric-dependent PBE0, 6 runs (122 atoms): 351 to 738 s each on 16 vCPUs (AMD EPYC, Intel Xeon).", "melt and quench of the insulator on the channel with PET-MAD, 10 runs (298 atoms): 1,247 to 2,070 s each on 16 vCPUs (AMD EPYC, Intel Xeon).", "r²SCAN relaxation of the stack in our DFT code, 10 runs (394 atoms): 254 to 827 s each on 16 vCPUs (AMD EPYC, Intel Xeon)."]}